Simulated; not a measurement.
{"formula": "Ca7NbSi4O17F", "space_group": "Pc", "property": "point defect", "of": {"defect": "P on Si's site", "site": ["Si", "2a", 0.3347, 0.0535, 0.6924]}, "method": {"name": "r²SCAN supercell at one k-point, searched from several starting structures in PBEsol, corrected for its size, and set against HSE06's band edges", "program": "VASP 6.6.1, with our DFT code for the band edges and the permittivity, and pydefect 0.10.1 for the correction"}, "notes": ["Only the nearest neighbours are listed, so longer bonds may be left out.", "The remaining notes are on the crystal's structure and ground state.", "In a wide-gap oxide of Ti, V, Nb, Ta, Mo or W, the gap in r²SCAN is typically 0 to 15% below the measured edge of absorption, by our tests."], "caution": "Some of these results are doubtful; see the notes after them.", "structure": {"cell": {"a": 7.382, "b": 10.436, "c": 10.824, "beta": 109.7}, "sites": [["Ca", "2a", 0, 0.1197, 0], ["Ca", "2a", 0.1358, 0.3345, 0.7345], ["Ca", "2a", 0.2054, 0.1479, 0.3773], ["Ca", "2a", 0.3299, 0.3643, 0.152], ["Ca", "2a", 0.5132, 0.1294, 0.9783], ["Ca", "2a", 0.647, 0.3466, 0.7478], ["Ca", "2a", 0.7135, 0.1677, 0.3908], ["Nb", "2a", 0.8258, 0.3603, 0.1271], ["Si", "2a", 0.0321, 0.4321, 0.4495], ["Si", "2a", 0.3347, 0.0535, 0.6924], ["Si", "2a", 0.4492, 0.4458, 0.4323], ["Si", "2a", 0.8959, 0.0581, 0.7018], ["O", "2a", 0.0158, 0.2805, 0.4687], ["O", "2a", 0.0565, 0.2629, 0.1862], ["O", "2a", 0.1131, 0.0306, 0.6942], ["O", "2a", 0.2602, 0.4733, 0.4776], ["O", "2a", 0.3155, 0.002, 0.5481], ["O", "2a", 0.3912, 0.2021, 0.727], ["O", "2a", 0.4181, 0.4694, 0.8011], ["O", "2a", 0.4561, 0.0348, 0.3138], ["O", "2a", 0.4541, 0.2974, 0.3941], ["O", "2a", 0.6244, 0.4877, 0.5627], ["O", "2a", 0.6418, 0.271, 0.1788], ["O", "2a", 0.7518, 0.2797, 0.9635], ["O", "2a", 0.7622, 0.0058, 0.5608], ["O", "2a", 0.8745, 0.2091, 0.7253], ["O", "2a", 0.9067, 0.4871, 0.3052], ["O", "2a", 0.9031, 0.0236, 0.3302], ["O", "2a", 1.0053, 0.4953, 0.0756], ["F", "2a", 0.233, 0.2528, 0.9564]], "relaxed_in": "r²SCAN", "starting_structure": "a measured one from the Crystallography Open Database"}, "values": {"stable_charges": null, "transition_levels": null, "formation_energy_with_fermi_level_at_valence_band_top_eV": null, "formation_energy_with_fermi_level_in_mid_gap_eV": null}, "ground_state": {"method": "r²SCAN", "program": "our DFT code", "energy_above_hull_meV_per_atom": 0, "magnetic_order": "none"}, "notes_on_the_results": {"notes": ["Charges from +1 to −1 were calculated, in a supercell of 120 atoms whose images lie 10.9 Å apart. There, at one mean-value k-point, away from Γ, VASP relaxed 14 defect structures with PBEsol, and then, with r²SCAN, the best at each charge that the defect held. A relaxation stops, often at its first step in the second functional, once it is predicted to gain under 4 meV more in the first or 8 meV in the second, and that gain is counted. One that runs out of steps may have up to 50 meV left. The size correction (after Kumagai and Oba) uses a static permittivity of 9.5 to 13.3 by axis. Of three sites it is on the one that is lowest at a charge of +1, by 0.09 and 0.27 eV in PBEsol. Its other charges were started only there, and on another site its levels may differ. Of the four sites that Si has, only three were calculated.", "The band edges are HSE06's, by our DFT code, 5.6 eV apart. Aligned by the mean electrostatic potential, HSE06's valence-band top lies 0.78 eV below r²SCAN's, and its conduction-band bottom 0.45 eV above r²SCAN's, whose gap is 4.36 eV with the supercell's settings. Unless it is said below, a deep level stays put while those edges move, so its depth changes by that edge's shift.", "The defect's levels aren't settled, since at a charge of −1 a run didn't finish or didn't settle.", "The study goes on without counting those runs of the defect, so none of the numbers below is settled. As the Fermi level rises through the gap, the defect's charge goes from +1 to 0. (+1/0) lies 4.07 eV above the valence-band top and 1.52 eV below the conduction-band bottom: its electron traps itself on a single Nb (one with 6 O neighbours). That comes from the closed shell's own orbital, counted from the band edge, which avoids the self-interaction that spreads such a carrier. This level moves with that edge, so HSE06's shift is no part of its depth. A missing state could only deepen the donor level.", "At a charge of +1, it has 4 O at 1.52 to 1.57 Å, where Si had 4 O at 1.61 to 1.66 Å. At a charge of 0 the defect has the trapped electron. 80% of its orbital is on one Nb, with 7% on one O nearby. The Nb's 6 bonds to O, of 1.90 to 2.24 Å, lengthen by between 0.04 and 0.10 Å.", "Formation energy, not settled: −0.51 eV with the Fermi level in mid-gap (−3.31 eV at the valence-band top and 0.76 eV at the conduction-band bottom), under the conditions of growth that favour the defect most, with chemical potentials, counted from the elements at 0 K, of −0.86 eV for P and −2.03 eV for Si, in equilibrium with solid Ca₂Nb₂O₇ from the Materials Project, solid NbP from the Materials Project, solid Ca₂SiO₄ from the Materials Project and solid Ca₅(PO₄)₃F from the Materials Project. Where the energy is below zero, the defect would form until it had moved the Fermi level.", "At a charge of 0 the defect can capture a hole from the valence-band top, which frees 4.07 eV. Its luminescence isn't settled, since its levels aren't, so these numbers are only for information. The atoms then move, by 1.8 amu^½ Å in mass-weighted distance, and give 1.08 eV to phonons, so the emission peaks at 2.98 eV. Of that relaxation, 0.38 eV is the correction for the cell's size, mostly for the ions' polarisation beyond it. The motion and its forces are only those within the cell. By the forces that set off that motion, the phonons' mean energy is 79 meV, and so the Huang–Rhys factor is 14. That makes the band 0.69 eV wide at half its height in the cold, and 0.72 eV at 300 K. The two states' parabolas cross 2.1 eV up, which is the classical barrier to capture without light. Any error in HSE06's gap passes into these energies.", "At a charge of −1 at least one starting structure didn't settle, or rearranged the whole cell, and is left out."], "on_the_method": {"known_error": "Twenty donors' levels were 0.15 eV from measured ones on average, but the seven deeper than 0.1 eV were 0.4 off and the worst 1.4; formation energies were 0.5 eV off for Schottky and Frenkel pairs, nearly all in halides, and a like calculation of neutral oxygen vacancies was 0.8 eV off."}}, "run_times": {"this_property": ["Our DFT code, r²SCAN single point (60 atoms, 20 k-points): 20 s on 16 vCPUs (AMD EPYC).", "Our DFT code, HSE06 single point with band energies (60 atoms, 6 k-points, bands at 3 k-points): 11 min on 16 vCPUs (AMD EPYC).", "Our DFT code, r²SCAN single point with band energies (60 atoms, 36 k-points, bands at 4 k-points): 36 s on 16 vCPUs (AMD EPYC).", "Our DFT code, r²SCAN DFPT Γ-point phonons, permittivity and Born charges with their ground state (60 atoms, 20 k-points, further k-points of its own for the field's response): 9.6 min on 16 vCPUs (AMD EPYC).", "pydefect, finite-size charge corrections, 20 runs: 2 to 3 s each on 4 vCPUs, summing to 45 s.", "Its runs, timed or not, include those on the perfect crystal, and any on an element, but not those behind its hull of competing phases."]}}